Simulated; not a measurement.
{"material": "amorphous Y₀.₈Mg₀.₂O₁.₄ on 4H-SiC", "family": "amorphous insulators on GaN and silicon carbide", "design": {"channel": "4H-SiC", "host": "Y", "guest": "Mg", "share": 0.2, "nitrogen": 0}, "what": "one periodic stack of amorphous Y₀.₈Mg₀.₂O₁.₄ and 4H-SiC(0001), with two interfaces", "formula": "Mg8Y32C120H24O68Si120", "method": "Quenched from the melt with the learned potential PET-MAD, and partly relaxed in r²SCAN with the channel's inner planes held. The barriers use this stack's line-up, HSE06 edges for the channel, and dielectric-dependent PBE0 edges for the vibrating glass. The channel is two mirrored halves, whose backs are capped with hydrogen and face each other across a gap.", "check_against_measurements": {"summary": "Barriers for holes were compared with 18 photoemission values from three groups, mostly of simple oxides on GaN. A change of insulator within one group's values was 0.63 eV off, against 1.03 eV for predicting no change, but among the metal oxides alone it was hardly better than predicting no change. Barriers for electrons failed the same check (1.6 eV off, no better than no change), and oxynitrides, the interface's own dipole and the other properties are unchecked.", "properties": {"barrier for holes": {"bar": "missed, with an error in a change of 0.63 eV, where 0.5 was allowed and predicting no change gives 1.03", "least_change_taken_as_resolved": "0.65 eV"}}, "failed": {"barrier for electrons": "an error in a change of 1.63 eV, against a bar of 0.50 and 1.60 for predicting no change"}}, "caveats": ["The hybrid's gaps of these glasses can miss those of real films by about 2 eV either way. Silica's is 9.9 eV against a measured 8.9 (Afanas'ev and Stesmans, 2000), and MgO's barriers on GaN are 2.3 eV for holes and 0.1 for electrons, against a measured 1.2 and 2.8 (Supardan and colleagues, 2019)."], "caution": "Some of these results are doubtful; see the notes after them.", "quench_ps": 13.8, "barriers_ev": {"electrons": -0.248, "holes": 2.923}, "r2scan_gap_at_one_k_point_ev": 1.546, "largest_force_left_ev_angstrom": 0.098, "structure_from_learned_potential": {"lattice_angstrom": [[9.228, 5.328, 0.0], [-9.228, 5.328, 0.0], [0.0, 0.0, 47.272]], "sites_fractional": [["Si", 0.0045, 0.5092, 0.5796], ["Si", 0.1676, 0.84, 0.5799], ["Si", 0.002, 0.0047, 0.5798], ["Si", 0.1692, 0.344, 0.5793], ["Si", 0.3338, 0.6728, 0.5783], ["Si", 0.3346, 0.176, 0.58], ["Si", 0.5017, 0.5072, 0.5812], ["Si", 0.6689, 0.8366, 0.5785], ["Si", 0.5006, 0.0082, 0.5801], ["Si", 0.6705, 0.3409, 0.5819], ["Si", 0.8356, 0.6747, 0.581], ["Si", 0.8388, 0.1726, 0.5807], ["C", 0.1689, 0.6746, 0.5656], ["C", 0.3344, 0.0075, 0.5669], ["C", 0.1673, 0.1736, 0.5669], ["C", 0.3364, 0.5065, 0.5661], ["C", 0.5024, 0.8408, 0.5665], ["C", 0.5032, 0.3398, 0.5675], ["C", 0.6681, 0.6699, 0.5665], ["C", 0.8359, 0.0047, 0.5665], ["C", 0.67, 0.173, 0.5678], ["C", 0.835, 0.5063, 0.5675], ["C", 0.0014, 0.8388, 0.5664], ["C", 0.0018, 0.3399, 0.5663], ["Si", 0.1667, 0.668, 0.5262], ["Si", 0.3335, 0.0013, 0.5267], ["Si", 0.1667, 0.1677, 0.5267], ["Si", 0.334, 0.5008, 0.5264], ["Si", 0.5004, 0.8349, 0.5264], ["Si", 0.5009, 0.3345, 0.5271], ["Si", 0.6668, 0.6666, 0.5267], ["Si", 0.8339, 0.0008, 0.5266], ["Si", 0.6673, 0.168, 0.5272], ["Si", 0.8331, 0.5009, 0.5271], ["Si", 0.9999, 0.834, 0.5266], ["Si", 0.0001, 0.3343, 0.5265], ["C", 0.1667, 0.5, 0.5133], ["C", 0.3333, 0.8333, 0.5133], ["C", 0.1667, 1.0, 0.5133], ["C", 0.3333, 0.3333, 0.5133], ["C", 0.5, 0.6667, 0.5133], ["C", 0.5, 0.1667, 0.5133], ["C", 0.6667, 0.5, 0.5133], ["C", 0.8333, 0.8333, 0.5133], ["C", 0.6667, 1.0, 0.5133], ["C", 0.8333, 0.3333, 0.5133], ["C", 0.0, 0.6667, 0.5133], ["C", 0.0, 0.1667, 0.5133], ["Si", 0.1667, 0.5, 0.4732], ["Si", 0.3333, 0.8333, 0.4732], ["Si", 0.1667, 1.0, 0.4732], ["Si", 0.3333, 0.3333, 0.4732], ["Si", 0.5, 0.6667, 0.4732], ["Si", 0.5, 0.1667, 0.4732], ["Si", 0.6667, 0.5, 0.4732], ["Si", 0.8333, 0.8333, 0.4732], ["Si", 0.6667, 1.0, 0.4732], ["Si", 0.8333, 0.3333, 0.4732], ["Si", 0.0, 0.6667, 0.4732], ["Si", 0.0, 0.1667, 0.4732], ["C", 0.1667, 0.6667, 0.4598], ["C", 0.3333, 0.0, 0.4598], ["C", 0.1667, 0.1667, 0.4598], ["C", 0.3333, 0.5, 0.4598], ["C", 0.5, 0.8333, 0.4598], ["C", 0.5, 0.3333, 0.4598], ["C", 0.6667, 0.6667, 0.4598], ["C", 0.8333, 0.0, 0.4598], ["C", 0.6667, 0.1667, 0.4598], ["C", 0.8333, 0.5, 0.4598], ["C", 0.0, 0.8333, 0.4598], ["C", 0.0, 0.3333, 0.4598], ["Si", 0.1667, 0.6667, 0.4199], ["Si", 0.3333, 0.0, 0.4199], ["Si", 0.1667, 0.1667, 0.4199], ["Si", 0.3333, 0.5, 0.4199], ["Si", 0.5, 0.8333, 0.4199], ["Si", 0.5, 0.3333, 0.4199], ["Si", 0.6667, 0.6667, 0.4199], ["Si", 0.8333, 0.0, 0.4199], ["Si", 0.6667, 0.1667, 0.4199], ["Si", 0.8333, 0.5, 0.4199], ["Si", 0.0, 0.8333, 0.4199], ["Si", 0.0, 0.3333, 0.4199], ["C", 1.0, 0.5, 0.4067], ["C", 0.1667, 0.8333, 0.4067], ["C", 0.0, 0.0, 0.4067], ["C", 0.1667, 0.3333, 0.4067], ["C", 0.3333, 0.6667, 0.4067], ["C", 0.3333, 0.1667, 0.4067], ["C", 0.5, 0.5, 0.4067], ["C", 0.6667, 0.8333, 0.4067], ["C", 0.5, 1.0, 0.4067], ["C", 0.6667, 0.3333, 0.4067], ["C", 0.8333, 0.6667, 0.4067], ["C", 0.8333, 0.1667, 0.4067], ["Si", 1.0, 0.5, 0.3667], ["Si", 0.1667, 0.8333, 0.3667], ["Si", 0.0, 0.0, 0.3667], ["Si", 0.1667, 0.3333, 0.3667], ["Si", 0.3333, 0.6667, 0.3667], ["Si", 0.3333, 0.1667, 0.3667], ["Si", 0.5, 0.5, 0.3667], ["Si", 0.6667, 0.8333, 0.3667], ["Si", 0.5, 1.0, 0.3667], ["Si", 0.6667, 0.3333, 0.3667], ["Si", 0.8333, 0.6667, 0.3667], ["Si", 0.8333, 0.1667, 0.3667], ["C", 0.1667, 0.6667, 0.3533], ["C", 0.3333, 0.0, 0.3533], ["C", 0.1667, 0.1667, 0.3533], ["C", 0.3333, 0.5, 0.3533], ["C", 0.5, 0.8333, 0.3533], ["C", 0.5, 0.3333, 0.3533], ["C", 0.6667, 0.6667, 0.3533], ["C", 0.8333, 0.0, 0.3533], ["C", 0.6667, 0.1667, 0.3533], ["C", 0.8333, 0.5, 0.3533], ["C", 0.0, 0.8333, 0.3533], ["C", 0.0, 0.3333, 0.3533], ["H", 0.1667, 0.6667, 0.3307], ["H", 0.3333, 0.0, 0.3307], ["H", 0.1667, 0.1667, 0.3307], ["H", 0.3333, 0.5, 0.3307], ["H", 0.5, 0.8333, 0.3307], ["H", 0.5, 0.3333, 0.3307], ["H", 0.6667, 0.6667, 0.3307], ["H", 0.8333, 0.0, 0.3307], ["H", 0.6667, 0.1667, 0.3307], ["H", 0.8333, 0.5, 0.3307], ["H", 0.0, 0.8333, 0.3307], ["H", 0.0, 0.3333, 0.3307], ["Si", 0.9992, 0.5034, 0.9996], ["Si", 0.1628, 0.8333, 0.0], ["Si", 0.9963, 0.9973, 0.9994], ["Si", 0.1646, 0.3329, 0.9994], ["Si", 0.3306, 0.6681, 0.9999], ["Si", 0.335, 0.1673, 0.0007], ["Si", 0.4988, 0.5001, 0.9998], ["Si", 0.6633, 0.8322, 0.999], ["Si", 0.4963, 0.9985, 0.0008], ["Si", 0.6671, 0.3312, 0.9989], ["Si", 0.8306, 0.6662, 0.0001], ["Si", 0.8342, 0.1691, 0.9995], ["C", 0.1652, 0.6679, 0.0135], ["C", 0.3305, 0.9993, 0.0137], ["C", 0.1647, 0.1655, 0.0127], ["C", 0.3314, 0.5002, 0.0126], ["C", 0.4986, 0.8325, 0.0133], ["C", 0.5015, 0.3345, 0.0131], ["C", 0.6643, 0.6669, 0.0131], ["C", 0.8311, 0.9997, 0.0124], ["C", 0.6657, 0.1655, 0.0131], ["C", 0.8314, 0.4995, 0.0129], ["C", 0.9973, 0.833, 0.0135], ["C", 1.0, 0.3358, 0.0129], ["Si", 0.1664, 0.6668, 0.0532], ["Si", 0.3327, 0.9997, 0.0534], ["Si", 0.1661, 0.1663, 0.0529], ["Si", 0.3329, 0.5, 0.0529], ["Si", 0.5, 0.8331, 0.0532], ["Si", 0.5007, 0.3338, 0.0531], ["Si", 0.6662, 0.6668, 0.0531], ["Si", 0.8327, 0.9998, 0.0528], ["Si", 0.6667, 0.1667, 0.053], ["Si", 0.8328, 0.4997, 0.053], ["Si", 0.9996, 0.8334, 0.0532], ["Si", 0.0001, 0.3339, 0.053], ["C", 0.1667, 0.5, 0.0665], ["C", 0.3333, 0.8333, 0.0665], ["C", 0.1667, 1.0, 0.0665], ["C", 0.3333, 0.3333, 0.0665], ["C", 0.5, 0.6667, 0.0665], ["C", 0.5, 0.1667, 0.0665], ["C", 0.6667, 0.5, 0.0665], ["C", 0.8333, 0.8333, 0.0665], ["C", 0.6667, 1.0, 0.0665], ["C", 0.8333, 0.3333, 0.0665], ["C", 0.0, 0.6667, 0.0665], ["C", 0.0, 0.1667, 0.0665], ["Si", 0.1667, 0.5, 0.1065], ["Si", 0.3333, 0.8333, 0.1065], ["Si", 0.1667, 1.0, 0.1065], ["Si", 0.3333, 0.3333, 0.1065], ["Si", 0.5, 0.6667, 0.1065], ["Si", 0.5, 0.1667, 0.1065], ["Si", 0.6667, 0.5, 0.1065], ["Si", 0.8333, 0.8333, 0.1065], ["Si", 0.6667, 1.0, 0.1065], ["Si", 0.8333, 0.3333, 0.1065], ["Si", 0.0, 0.6667, 0.1065], ["Si", 0.0, 0.1667, 0.1065], ["C", 0.1667, 0.6667, 0.1199], ["C", 0.3333, 0.0, 0.1199], ["C", 0.1667, 0.1667, 0.1199], ["C", 0.3333, 0.5, 0.1199], ["C", 0.5, 0.8333, 0.1199], ["C", 0.5, 0.3333, 0.1199], ["C", 0.6667, 0.6667, 0.1199], ["C", 0.8333, 0.0, 0.1199], ["C", 0.6667, 0.1667, 0.1199], ["C", 0.8333, 0.5, 0.1199], ["C", 0.0, 0.8333, 0.1199], ["C", 0.0, 0.3333, 0.1199], ["Si", 0.1667, 0.6667, 0.1598], ["Si", 0.3333, 0.0, 0.1598], ["Si", 0.1667, 0.1667, 0.1598], ["Si", 0.3333, 0.5, 0.1598], ["Si", 0.5, 0.8333, 0.1598], ["Si", 0.5, 0.3333, 0.1598], ["Si", 0.6667, 0.6667, 0.1598], ["Si", 0.8333, 0.0, 0.1598], ["Si", 0.6667, 0.1667, 0.1598], ["Si", 0.8333, 0.5, 0.1598], ["Si", 0.0, 0.8333, 0.1598], ["Si", 0.0, 0.3333, 0.1598], ["C", 1.0, 0.5, 0.173], ["C", 0.1667, 0.8333, 0.173], ["C", 0.0, 0.0, 0.173], ["C", 0.1667, 0.3333, 0.173], ["C", 0.3333, 0.6667, 0.173], ["C", 0.3333, 0.1667, 0.173], ["C", 0.5, 0.5, 0.173], ["C", 0.6667, 0.8333, 0.173], ["C", 0.5, 1.0, 0.173], ["C", 0.6667, 0.3333, 0.173], ["C", 0.8333, 0.6667, 0.173], ["C", 0.8333, 0.1667, 0.173], ["Si", 1.0, 0.5, 0.2131], ["Si", 0.1667, 0.8333, 0.2131], ["Si", 0.0, 0.0, 0.2131], ["Si", 0.1667, 0.3333, 0.2131], ["Si", 0.3333, 0.6667, 0.2131], ["Si", 0.3333, 0.1667, 0.2131], ["Si", 0.5, 0.5, 0.2131], ["Si", 0.6667, 0.8333, 0.2131], ["Si", 0.5, 1.0, 0.2131], ["Si", 0.6667, 0.3333, 0.2131], ["Si", 0.8333, 0.6667, 0.2131], ["Si", 0.8333, 0.1667, 0.2131], ["C", 0.1667, 0.6667, 0.2264], ["C", 0.3333, 0.0, 0.2264], ["C", 0.1667, 0.1667, 0.2264], ["C", 0.3333, 0.5, 0.2264], ["C", 0.5, 0.8333, 0.2264], ["C", 0.5, 0.3333, 0.2264], ["C", 0.6667, 0.6667, 0.2264], ["C", 0.8333, 0.0, 0.2264], ["C", 0.6667, 0.1667, 0.2264], ["C", 0.8333, 0.5, 0.2264], ["C", 0.0, 0.8333, 0.2264], ["C", 0.0, 0.3333, 0.2264], ["H", 0.1667, 0.6667, 0.249], ["H", 0.3333, 0.0, 0.249], ["H", 0.1667, 0.1667, 0.249], ["H", 0.3333, 0.5, 0.249], ["H", 0.5, 0.8333, 0.249], ["H", 0.5, 0.3333, 0.249], ["H", 0.6667, 0.6667, 0.249], ["H", 0.8333, 0.0, 0.249], ["H", 0.6667, 0.1667, 0.249], ["H", 0.8333, 0.5, 0.249], ["H", 0.0, 0.8333, 0.249], ["H", 0.0, 0.3333, 0.249], ["Y", 0.1807, 0.6207, 0.881], ["Y", 0.0014, 0.6763, 0.6453], ["O", 0.3015, 0.4019, 0.854], ["O", 0.1663, 0.8453, 0.6145], ["O", 0.654, 0.7652, 0.7106], ["Y", 0.7714, 0.0133, 0.7055], ["O", 0.4971, 0.5005, 0.9649], ["O", 0.1585, 0.8282, 0.9655], ["O", 0.2608, 0.2027, 0.9123], ["Y", 0.4306, 0.5814, 0.7031], ["O", 0.9166, 0.3611, 0.7856], ["O", 0.5404, 0.1811, 0.6641], ["O", 0.4797, 0.6924, 0.7828], ["Y", 0.5077, 0.3312, 0.937], ["Y", 0.1257, 0.1883, 0.644], ["O", 0.8447, 0.6922, 0.6155], ["O", 0.9015, 0.5298, 0.7264], ["O", 0.5775, 0.5444, 0.8125], ["O", 0.0298, 0.4613, 0.8506], ["Y", 0.7051, 0.7649, 0.7948], ["O", 0.5108, 0.9823, 0.7186], ["O", 0.564, 0.4642, 0.6914], ["O", 0.673, 0.3431, 0.617], ["Y", 0.5489, 0.204, 0.7099], ["O", 0.8399, 0.7378, 0.9083], ["O", 0.8406, 0.1796, 0.965], ["O", 0.9995, 0.5125, 0.9649], ["O", 0.0199, 0.525, 0.6137], ["Y", 0.4083, 0.5947, 0.8281], ["Y", 0.6907, 0.6047, 0.873], ["Y", 0.4983, 0.8865, 0.7605], ["Y", 0.6554, 0.0881, 0.9347], ["O", 0.3317, 0.6781, 0.965], ["Y", 0.3075, 0.0444, 0.8932], ["O", 0.8733, 0.7317, 0.6726], ["Y", 0.4918, 0.4417, 0.7715], ["O", 0.1904, 0.3867, 0.6813], ["O", 0.4996, 0.507, 0.6156], ["Mg", 0.3295, 0.8103, 0.7007], ["O", 0.338, 0.1732, 0.9661], ["Mg", 0.2861, 0.5484, 0.7631], ["O", 0.7285, 0.9534, 0.7667], ["Mg", 0.3227, 0.8392, 0.9452], ["O", 0.3129, 0.6849, 0.7333], ["O", 0.965, 0.5064, 0.9055], ["Mg", 0.0477, 0.3791, 0.8167], ["O", 0.3341, 0.4258, 0.7388], ["Mg", 0.166, 0.1559, 0.9492], ["O", 0.9769, 0.0562, 0.6785], ["Y", 0.2224, 0.2237, 0.8259], ["Y", 0.9854, 0.676, 0.9336], ["O", 0.8521, 0.1759, 0.6149], ["O", 0.7376, 0.634, 0.7626], ["O", 0.242, 0.5061, 0.9114], ["O", 0.6609, 0.8257, 0.9638], ["Mg", 0.8263, 0.831, 0.9445], ["Y", 0.9109, 0.1631, 0.7735], ["Y", 0.1933, 0.2085, 0.7106], ["Y", 0.7656, 0.6372, 0.7105], ["O", 0.4912, 0.0078, 0.6153], ["O", 0.7011, 0.9839, 0.6624], ["Mg", 0.3105, 0.3852, 0.8935], ["Y", 0.5129, 0.3673, 0.6462], ["O", 0.474, 0.0308, 0.7894], ["O", 0.9926, 0.2018, 0.7308], ["Y", 0.8236, 0.3316, 0.8725], ["O", 0.8428, 0.2006, 0.9065], ["O", 0.5178, 0.5063, 0.9047], ["O", 0.1574, 0.3219, 0.9646], ["Y", 0.5901, 0.9084, 0.8676], ["O", 0.3798, 0.2412, 0.7957], ["O", 0.3293, 0.1321, 0.7296], ["O", 0.6643, 0.3207, 0.9642], ["O", 0.9703, 0.462, 0.6653], ["O", 0.2101, 0.8242, 0.6709], ["O", 0.993, 0.9925, 0.9641], ["O", 0.0056, 0.1644, 0.8132], ["Y", 0.5245, 0.188, 0.8275], ["O", 0.6637, 0.7734, 0.8458], ["Y", 0.1869, 0.5219, 0.6444], ["O", 0.6813, 0.409, 0.8564], ["Y", 0.819, 0.477, 0.767], ["O", 0.5376, 0.865, 0.9129], ["O", 0.2089, 0.8139, 0.9086], ["Y", 0.4707, 0.6502, 0.9349], ["O", 0.2941, 0.1919, 0.6692], ["O", 0.3207, 0.1071, 0.8499], ["O", 0.5184, 0.1595, 0.911], ["O", 0.3762, 0.7489, 0.8543], ["Mg", 0.4037, 0.1304, 0.7662], ["Y", 0.3214, 0.0168, 0.6451], ["O", 0.4842, 0.9895, 0.9664], ["Y", 0.8333, 0.8727, 0.6457], ["O", 0.8334, 0.6749, 0.9657], ["Y", 0.5089, 0.8407, 0.6385], ["O", 0.668, 0.8289, 0.6131], ["O", 0.2359, 0.441, 0.7986], ["O", 0.1731, 0.3587, 0.6141], ["O", 0.3281, 0.1843, 0.615], ["O", 0.6553, 0.1197, 0.8503], ["O", 0.3333, 0.6749, 0.6128], ["Y", 0.0129, 0.3625, 0.9354], ["O", 0.3757, 0.6929, 0.6719], ["Y", 0.7592, 0.2339, 0.649], ["Y", 0.9905, 0.4, 0.7072], ["O", 0.6012, 0.3189, 0.7553], ["O", 0.7756, 0.227, 0.6991], ["O", 0.0038, 0.0067, 0.615]]}, "structure_after_r2scan": {"lattice_angstrom": [[9.228, 5.328, 0.0], [-9.228, 5.328, 0.0], [0.0, 0.0, 47.272]], "sites_fractional": [["Si", 0.0043, 0.5057, 0.5794], ["Si", 0.1669, 0.8366, 0.5796], ["Si", 0.0012, 0.0013, 0.5796], ["Si", 0.1687, 0.3406, 0.5791], ["Si", 0.3332, 0.6694, 0.5782], ["Si", 0.3342, 0.1727, 0.5799], ["Si", 0.5012, 0.504, 0.5812], ["Si", 0.6685, 0.8336, 0.5784], ["Si", 0.5005, 0.0049, 0.5799], ["Si", 0.6707, 0.3378, 0.5817], ["Si", 0.8354, 0.6717, 0.5808], ["Si", 0.8385, 0.1696, 0.5805], ["C", 0.1686, 0.6717, 0.5657], ["C", 0.3341, 0.0047, 0.5669], ["C", 0.1669, 0.1707, 0.567], ["C", 0.336, 0.5036, 0.5662], ["C", 0.5019, 0.8377, 0.5666], ["C", 0.5031, 0.337, 0.5676], ["C", 0.6677, 0.6672, 0.5665], ["C", 0.8353, 0.0019, 0.5665], ["C", 0.6697, 0.1702, 0.5678], ["C", 0.8351, 0.5037, 0.5676], ["C", 0.0011, 0.8362, 0.5663], ["C", 0.0016, 0.3372, 0.5663], ["Si", 0.1667, 0.6675, 0.5262], ["Si", 0.3334, 0.0008, 0.5267], ["Si", 0.1665, 0.1672, 0.5266], ["Si", 0.3339, 0.5003, 0.5264], ["Si", 0.5003, 0.8343, 0.5264], ["Si", 0.5009, 0.3341, 0.5271], ["Si", 0.6668, 0.666, 0.5266], ["Si", 0.8338, 0.0003, 0.5265], ["Si", 0.6672, 0.1675, 0.5271], ["Si", 0.8332, 0.5005, 0.5271], ["Si", 0.9998, 0.8335, 0.5265], ["Si", 0.0001, 0.3339, 0.5265], ["C", 0.1667, 0.5, 0.5133], ["C", 0.3333, 0.8333, 0.5133], ["C", 0.1667, 1.0, 0.5133], ["C", 0.3333, 0.3333, 0.5133], ["C", 0.5, 0.6667, 0.5133], ["C", 0.5, 0.1667, 0.5133], ["C", 0.6667, 0.5, 0.5133], ["C", 0.8333, 0.8333, 0.5133], ["C", 0.6667, 1.0, 0.5133], ["C", 0.8333, 0.3333, 0.5133], ["C", 0.0, 0.6667, 0.5133], ["C", 0.0, 0.1667, 0.5133], ["Si", 0.1667, 0.5, 0.4732], ["Si", 0.3333, 0.8333, 0.4732], ["Si", 0.1667, 1.0, 0.4732], ["Si", 0.3333, 0.3333, 0.4732], ["Si", 0.5, 0.6667, 0.4732], ["Si", 0.5, 0.1667, 0.4732], ["Si", 0.6667, 0.5, 0.4732], ["Si", 0.8333, 0.8333, 0.4732], ["Si", 0.6667, 1.0, 0.4732], ["Si", 0.8333, 0.3333, 0.4732], ["Si", 0.0, 0.6667, 0.4732], ["Si", 0.0, 0.1667, 0.4732], ["C", 0.1667, 0.6667, 0.4598], ["C", 0.3333, 0.0, 0.4598], ["C", 0.1667, 0.1667, 0.4598], ["C", 0.3333, 0.5, 0.4598], ["C", 0.5, 0.8333, 0.4598], ["C", 0.5, 0.3333, 0.4598], ["C", 0.6667, 0.6667, 0.4598], ["C", 0.8333, 0.0, 0.4598], ["C", 0.6667, 0.1667, 0.4598], ["C", 0.8333, 0.5, 0.4598], ["C", 0.0, 0.8333, 0.4598], ["C", 0.0, 0.3333, 0.4598], ["Si", 0.1667, 0.6667, 0.4199], ["Si", 0.3333, 0.0, 0.4199], ["Si", 0.1667, 0.1667, 0.4199], ["Si", 0.3333, 0.5, 0.4199], ["Si", 0.5, 0.8333, 0.4199], ["Si", 0.5, 0.3333, 0.4199], ["Si", 0.6667, 0.6667, 0.4199], ["Si", 0.8333, 0.0, 0.4199], ["Si", 0.6667, 0.1667, 0.4199], ["Si", 0.8333, 0.5, 0.4199], ["Si", 0.0, 0.8333, 0.4199], ["Si", 0.0, 0.3333, 0.4199], ["C", 1.0, 0.5, 0.4067], ["C", 0.1667, 0.8333, 0.4067], ["C", 0.0, 0.0, 0.4067], ["C", 0.1667, 0.3333, 0.4067], ["C", 0.3333, 0.6667, 0.4067], ["C", 0.3333, 0.1667, 0.4067], ["C", 0.5, 0.5, 0.4067], ["C", 0.6667, 0.8333, 0.4067], ["C", 0.5, 1.0, 0.4067], ["C", 0.6667, 0.3333, 0.4067], ["C", 0.8333, 0.6667, 0.4067], ["C", 0.8333, 0.1667, 0.4067], ["Si", 1.0, 0.5, 0.3667], ["Si", 0.1667, 0.8333, 0.3667], ["Si", 0.0, 0.0, 0.3667], ["Si", 0.1667, 0.3333, 0.3667], ["Si", 0.3333, 0.6667, 0.3667], ["Si", 0.3333, 0.1667, 0.3667], ["Si", 0.5, 0.5, 0.3667], ["Si", 0.6667, 0.8333, 0.3667], ["Si", 0.5, 1.0, 0.3667], ["Si", 0.6667, 0.3333, 0.3667], ["Si", 0.8333, 0.6667, 0.3667], ["Si", 0.8333, 0.1667, 0.3667], ["C", 0.1667, 0.6667, 0.3533], ["C", 0.3333, 0.0, 0.3533], ["C", 0.1667, 0.1667, 0.3533], ["C", 0.3333, 0.5, 0.3533], ["C", 0.5, 0.8333, 0.3533], ["C", 0.5, 0.3333, 0.3533], ["C", 0.6667, 0.6667, 0.3533], ["C", 0.8333, 0.0, 0.3533], ["C", 0.6667, 0.1667, 0.3533], ["C", 0.8333, 0.5, 0.3533], ["C", 0.0, 0.8333, 0.3533], ["C", 0.0, 0.3333, 0.3533], ["H", 0.1667, 0.6667, 0.3307], ["H", 0.3333, 0.0, 0.3307], ["H", 0.1667, 0.1667, 0.3307], ["H", 0.3333, 0.5, 0.3307], ["H", 0.5, 0.8333, 0.3307], ["H", 0.5, 0.3333, 0.3307], ["H", 0.6667, 0.6667, 0.3307], ["H", 0.8333, 0.0, 0.3307], ["H", 0.6667, 0.1667, 0.3307], ["H", 0.8333, 0.5, 0.3307], ["H", 0.0, 0.8333, 0.3307], ["H", 0.0, 0.3333, 0.3307], ["Si", 0.9986, 0.5013, 0.9999], ["Si", 0.1617, 0.8313, 0.0002], ["Si", 0.9952, 0.9951, 0.9994], ["Si", 0.1639, 0.3306, 0.9994], ["Si", 0.3299, 0.6657, 0.0], ["Si", 0.3343, 0.165, 0.0008], ["Si", 0.4981, 0.4977, 0.9998], ["Si", 0.6626, 0.8304, 0.999], ["Si", 0.4956, 0.9967, 0.0006], ["Si", 0.667, 0.3305, 0.9991], ["Si", 0.8301, 0.6642, 0.0003], ["Si", 0.8328, 0.1667, 0.9996], ["C", 0.1648, 0.6661, 0.0134], ["C", 0.3301, 0.9974, 0.0136], ["C", 0.1641, 0.1635, 0.0126], ["C", 0.3308, 0.4981, 0.0124], ["C", 0.498, 0.8309, 0.0132], ["C", 0.5007, 0.3326, 0.0131], ["C", 0.6638, 0.6651, 0.013], ["C", 0.8303, 0.9979, 0.0123], ["C", 0.6648, 0.1639, 0.0129], ["C", 0.8313, 0.4982, 0.013], ["C", 0.9965, 0.8314, 0.0135], ["C", 0.9992, 0.3337, 0.0128], ["Si", 0.1663, 0.6665, 0.0532], ["Si", 0.3326, 0.9993, 0.0534], ["Si", 0.1659, 0.1658, 0.053], ["Si", 0.3327, 0.4996, 0.0529], ["Si", 0.5, 0.8328, 0.0531], ["Si", 0.5006, 0.3335, 0.0531], ["Si", 0.666, 0.6664, 0.053], ["Si", 0.8325, 0.9993, 0.0528], ["Si", 0.6664, 0.1662, 0.053], ["Si", 0.8328, 0.4995, 0.053], ["Si", 0.9995, 0.8332, 0.0533], ["Si", 0.9999, 0.3336, 0.053], ["C", 0.1667, 0.5, 0.0665], ["C", 0.3333, 0.8333, 0.0665], ["C", 0.1667, 1.0, 0.0665], ["C", 0.3333, 0.3333, 0.0665], ["C", 0.5, 0.6667, 0.0665], ["C", 0.5, 0.1667, 0.0665], ["C", 0.6667, 0.5, 0.0665], ["C", 0.8333, 0.8333, 0.0665], ["C", 0.6667, 1.0, 0.0665], ["C", 0.8333, 0.3333, 0.0665], ["C", 0.0, 0.6667, 0.0665], ["C", 0.0, 0.1667, 0.0665], ["Si", 0.1667, 0.5, 0.1065], ["Si", 0.3333, 0.8333, 0.1065], ["Si", 0.1667, 1.0, 0.1065], ["Si", 0.3333, 0.3333, 0.1065], ["Si", 0.5, 0.6667, 0.1065], ["Si", 0.5, 0.1667, 0.1065], ["Si", 0.6667, 0.5, 0.1065], ["Si", 0.8333, 0.8333, 0.1065], ["Si", 0.6667, 1.0, 0.1065], ["Si", 0.8333, 0.3333, 0.1065], ["Si", 0.0, 0.6667, 0.1065], ["Si", 0.0, 0.1667, 0.1065], ["C", 0.1667, 0.6667, 0.1199], ["C", 0.3333, 0.0, 0.1199], ["C", 0.1667, 0.1667, 0.1199], ["C", 0.3333, 0.5, 0.1199], ["C", 0.5, 0.8333, 0.1199], ["C", 0.5, 0.3333, 0.1199], ["C", 0.6667, 0.6667, 0.1199], ["C", 0.8333, 0.0, 0.1199], ["C", 0.6667, 0.1667, 0.1199], ["C", 0.8333, 0.5, 0.1199], ["C", 0.0, 0.8333, 0.1199], ["C", 0.0, 0.3333, 0.1199], ["Si", 0.1667, 0.6667, 0.1598], ["Si", 0.3333, 0.0, 0.1598], ["Si", 0.1667, 0.1667, 0.1598], ["Si", 0.3333, 0.5, 0.1598], ["Si", 0.5, 0.8333, 0.1598], ["Si", 0.5, 0.3333, 0.1598], ["Si", 0.6667, 0.6667, 0.1598], ["Si", 0.8333, 0.0, 0.1598], ["Si", 0.6667, 0.1667, 0.1598], ["Si", 0.8333, 0.5, 0.1598], ["Si", 0.0, 0.8333, 0.1598], ["Si", 0.0, 0.3333, 0.1598], ["C", 1.0, 0.5, 0.173], ["C", 0.1667, 0.8333, 0.173], ["C", 0.0, 0.0, 0.173], ["C", 0.1667, 0.3333, 0.173], ["C", 0.3333, 0.6667, 0.173], ["C", 0.3333, 0.1667, 0.173], ["C", 0.5, 0.5, 0.173], ["C", 0.6667, 0.8333, 0.173], ["C", 0.5, 1.0, 0.173], ["C", 0.6667, 0.3333, 0.173], ["C", 0.8333, 0.6667, 0.173], ["C", 0.8333, 0.1667, 0.173], ["Si", 1.0, 0.5, 0.2131], ["Si", 0.1667, 0.8333, 0.2131], ["Si", 0.0, 0.0, 0.2131], ["Si", 0.1667, 0.3333, 0.2131], ["Si", 0.3333, 0.6667, 0.2131], ["Si", 0.3333, 0.1667, 0.2131], ["Si", 0.5, 0.5, 0.2131], ["Si", 0.6667, 0.8333, 0.2131], ["Si", 0.5, 1.0, 0.2131], ["Si", 0.6667, 0.3333, 0.2131], ["Si", 0.8333, 0.6667, 0.2131], ["Si", 0.8333, 0.1667, 0.2131], ["C", 0.1667, 0.6667, 0.2264], ["C", 0.3333, 0.0, 0.2264], ["C", 0.1667, 0.1667, 0.2264], ["C", 0.3333, 0.5, 0.2264], ["C", 0.5, 0.8333, 0.2264], ["C", 0.5, 0.3333, 0.2264], ["C", 0.6667, 0.6667, 0.2264], ["C", 0.8333, 0.0, 0.2264], ["C", 0.6667, 0.1667, 0.2264], ["C", 0.8333, 0.5, 0.2264], ["C", 0.0, 0.8333, 0.2264], ["C", 0.0, 0.3333, 0.2264], ["H", 0.1667, 0.6667, 0.249], ["H", 0.3333, 0.0, 0.249], ["H", 0.1667, 0.1667, 0.249], ["H", 0.3333, 0.5, 0.249], ["H", 0.5, 0.8333, 0.249], ["H", 0.5, 0.3333, 0.249], ["H", 0.6667, 0.6667, 0.249], ["H", 0.8333, 0.0, 0.249], ["H", 0.6667, 0.1667, 0.249], ["H", 0.8333, 0.5, 0.249], ["H", 0.0, 0.8333, 0.249], ["H", 0.0, 0.3333, 0.249], ["Y", 0.1766, 0.6105, 0.8814], ["Y", 0.0013, 0.6693, 0.6444], ["O", 0.2989, 0.389, 0.8539], ["O", 0.1644, 0.84, 0.6143], ["O", 0.6545, 0.754, 0.7105], ["Y", 0.7702, 0.0035, 0.7049], ["O", 0.4959, 0.4954, 0.9648], ["O", 0.1559, 0.825, 0.9655], ["O", 0.2575, 0.1924, 0.912], ["Y", 0.4306, 0.5688, 0.7029], ["O", 0.9169, 0.351, 0.7854], ["O", 0.5377, 0.1708, 0.6638], ["O", 0.478, 0.6787, 0.7825], ["Y", 0.5071, 0.3238, 0.9378], ["Y", 0.1253, 0.1816, 0.6436], ["O", 0.8439, 0.6864, 0.6155], ["O", 0.9026, 0.5194, 0.7264], ["O", 0.5747, 0.5303, 0.8117], ["O", 0.0252, 0.45, 0.8506], ["Y", 0.7033, 0.7519, 0.7948], ["O", 0.5129, 0.971, 0.7186], ["O", 0.5659, 0.4544, 0.6911], ["O", 0.6729, 0.3376, 0.617], ["Y", 0.5464, 0.1916, 0.7093], ["O", 0.838, 0.731, 0.9083], ["O", 0.8379, 0.175, 0.9649], ["O", 0.9998, 0.5088, 0.965], ["O", 0.0197, 0.5187, 0.6137], ["Y", 0.4069, 0.5816, 0.8283], ["Y", 0.6892, 0.5941, 0.874], ["Y", 0.4988, 0.8738, 0.7604], ["Y", 0.6554, 0.0745, 0.9347], ["O", 0.3304, 0.6731, 0.965], ["Y", 0.3082, 0.0371, 0.8937], ["O", 0.8755, 0.7249, 0.6727], ["Y", 0.4924, 0.429, 0.771], ["O", 0.1901, 0.3773, 0.6812], ["O", 0.4986, 0.5013, 0.6158], ["Mg", 0.3313, 0.7986, 0.7005], ["O", 0.3375, 0.1689, 0.9661], ["Mg", 0.2851, 0.5347, 0.7629], ["O", 0.7285, 0.9406, 0.7673], ["Mg", 0.3189, 0.8333, 0.946], ["O", 0.3118, 0.6725, 0.7333], ["O", 0.9602, 0.4983, 0.9055], ["Mg", 0.0465, 0.367, 0.8171], ["O", 0.3337, 0.4131, 0.7387], ["Mg", 0.1655, 0.1513, 0.9494], ["O", 0.9761, 0.048, 0.6783], ["Y", 0.2215, 0.211, 0.8261], ["Y", 0.9838, 0.6692, 0.9346], ["O", 0.8512, 0.1706, 0.6148], ["O", 0.7395, 0.6228, 0.7626], ["O", 0.2391, 0.4976, 0.9112], ["O", 0.6589, 0.8239, 0.9635], ["Mg", 0.8249, 0.8267, 0.9448], ["Y", 0.9089, 0.152, 0.7737], ["Y", 0.1907, 0.1964, 0.7101], ["Y", 0.7674, 0.6274, 0.7101], ["O", 0.4922, 0.0032, 0.6152], ["O", 0.7009, 0.9772, 0.6621], ["Mg", 0.3081, 0.3762, 0.8937], ["Y", 0.5114, 0.3587, 0.6454], ["O", 0.4751, 0.0189, 0.7889], ["O", 0.9905, 0.1901, 0.7309], ["Y", 0.8205, 0.3206, 0.8733], ["O", 0.844, 0.1917, 0.9065], ["O", 0.5156, 0.4975, 0.9047], ["O", 0.1569, 0.3184, 0.9644], ["Y", 0.5881, 0.8963, 0.867], ["O", 0.3784, 0.2285, 0.7955], ["O", 0.3267, 0.1185, 0.7296], ["O", 0.6666, 0.324, 0.9644], ["O", 0.9703, 0.4546, 0.6655], ["O", 0.2155, 0.8143, 0.6701], ["O", 0.9915, 0.9892, 0.9641], ["O", 0.0048, 0.1507, 0.813], ["Y", 0.5242, 0.1806, 0.8281], ["O", 0.6586, 0.7584, 0.8452], ["Y", 0.1872, 0.516, 0.644], ["O", 0.678, 0.3975, 0.8565], ["Y", 0.8184, 0.4646, 0.7667], ["O", 0.5408, 0.8553, 0.9118], ["O", 0.2092, 0.8057, 0.9086], ["Y", 0.468, 0.6421, 0.9355], ["O", 0.2918, 0.1819, 0.6691], ["O", 0.3192, 0.095, 0.8499], ["O", 0.52, 0.1515, 0.911], ["O", 0.373, 0.7346, 0.8541], ["Mg", 0.4052, 0.1192, 0.7661], ["Y", 0.3194, 0.0089, 0.6445], ["O", 0.4836, 0.9864, 0.9661], ["Y", 0.8315, 0.8637, 0.6451], ["O", 0.8324, 0.6714, 0.9657], ["Y", 0.5073, 0.8349, 0.6383], ["O", 0.667, 0.8253, 0.6131], ["O", 0.2337, 0.4298, 0.7986], ["O", 0.1724, 0.3527, 0.6142], ["O", 0.328, 0.1789, 0.6151], ["O", 0.6517, 0.1088, 0.8503], ["O", 0.3323, 0.6702, 0.6128], ["Y", 0.0099, 0.3556, 0.9362], ["O", 0.3798, 0.6823, 0.6719], ["Y", 0.757, 0.2257, 0.6483], ["Y", 0.9896, 0.3892, 0.7068], ["O", 0.602, 0.3068, 0.7548], ["O", 0.7738, 0.2176, 0.6988], ["O", 0.0021, 0.0004, 0.615]]}, "definitions": "The barrier for holes is the channel's valence edge less the insulator's, and that for electrons is the insulator's conduction edge less the channel's. By our own rule, the glass's valence edge passes over one filled level for every 20 anions, which in oxides usually puts it 0.2 to 0.7 eV under the highest, and with nitrogen can put it further. Its conduction edge passes over up to as many empty levels that are spread over fewer than ten atoms.", "notes_on_the_results": {"known_limit": "Against 12 measured cases on GaN and SiC, ten of this method's conduction edges were within about 0.8 eV, as often high as low. MgO's was about 3 eV too low, and that of an oxide of Al and Ti 1.5 eV too high. So a change in the barrier for electrons between insulators was no better than predicting none. "}, "run_times": ["r²SCAN and HSE06 on the channel's crystal (8 atoms): 8 s on 16 vCPUs (Intel Xeon).", "melt, quench and vibrations of the glass with PET-MAD, 6 runs (108 atoms): 1,664 to 1,764 s each on 4 vCPUs (AMD EPYC).", "r²SCAN relaxation of the glass in the DFT code, 6 runs (108 atoms): 193 to 602 s each on 16 vCPUs (AMD EPYC, Intel Xeon).", "levels of the glass in the DFT code, once with HSE06 and twice with dielectric-dependent PBE0, 6 runs (108 atoms): 225 to 496 s each on 16 vCPUs (AMD EPYC, Intel Xeon).", "melt and quench of the insulator on the channel with PET-MAD, 10 runs (276 atoms): 1,029 to 1,886 s each on 16 vCPUs (AMD EPYC).", "r²SCAN relaxation of the stack in the DFT code, 10 runs (372 atoms): 174 to 323 s each on 16 vCPUs (AMD EPYC)."]}